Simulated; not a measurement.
{"formula": "OsTe2", "space_group": "Pnnm", "property": "Seebeck coefficient against doping and temperature", "of": {"carriers": "holes"}, "method": {"name": "Boltzmann equation at a constant relaxation time, on HSE06's bands with spin–orbit coupling, as our own script fitted them to its levels and r²SCAN's", "program": "The DFT code and BoltzTraP2 26.3.1", "known_error": "In our tests on 16 doped crystals with gaps under 1 eV in r²SCAN, it missed 66 measured coefficients by 20 μV/K in the median, and nine in ten by under 70."}, "notes": ["BoltzTraP2 interpolated the bands from 295 k-points that symmetry leaves distinct, and misses further points near the edges by about 2 meV.", "Each mass is that of one parabolic band with as many holes and the same conductivity or Seebeck coefficient. Those are of the holes alone, and count the undoped crystal's own among them.", "The values without an axis are for grains of all orientations side by side.", "While one sign of carrier conducts, the coefficient depends on how the relaxation time changes with energy, and not on its length. The second set of values has scattering in proportion to the density of states, which in doped crystals missed measurements by more, nearly always falling short, and sometimes had the wrong sign.", "Doping only moves the Fermi level in the static crystal's bands, which is crude at 10²¹ per cm³. Phonon drag and polarons are left out, and whether the crystal can be so doped or so heated isn't calculated."], "caution": "Some of these results are doubtful; see the notes after them.", "values": {"net_doping_per_cm3": [1e+18, 1e+19, 1e+20, 1e+21], "seebeck_coefficient_microvolt_per_K": {"300 K": [446, 253, 98, 55], "600 K": [562, 366, 192, 100], "900 K": [624, 454, 270, 136]}, "seebeck_coefficient_with_scattering_by_density_of_states_microvolt_per_K": {"300 K": [383, 194, 47, -1], "600 K": [478, 282, 101, 2], "900 K": [512, 347, 158, 28]}, "seebeck_coefficient_by_axis_microvolt_per_K": {"a": {"300 K": [447, 255, 99, 33], "600 K": [554, 358, 179, 71], "900 K": [602, 431, 244, 104]}, "b": {"300 K": [456, 264, 111, 65], "600 K": [586, 391, 217, 112], "900 K": [657, 482, 296, 149]}, "c": {"300 K": [438, 245, 88, 70], "600 K": [554, 359, 188, 117], "900 K": [623, 459, 277, 154]}}, "conductivity_over_relaxation_time_1e18_per_ohm_m_s": {"300 K": [0.062, 0.61, 5.3, 28], "600 K": [0.049, 0.49, 4.4, 27], "900 K": [0.039, 0.38, 3.5, 25]}, "conductivity_over_relaxation_time_by_axis_1e18_per_ohm_m_s": {"a": {"300 K": [0.081, 0.8, 7.0, 30], "600 K": [0.063, 0.62, 5.5, 28], "900 K": [0.046, 0.45, 4.1, 25]}, "b": {"300 K": [0.039, 0.39, 3.7, 28], "600 K": [0.035, 0.35, 3.4, 27], "900 K": [0.032, 0.31, 3.0, 25]}, "c": {"300 K": [0.067, 0.65, 5.2, 27], "600 K": [0.049, 0.49, 4.2, 27], "900 K": [0.039, 0.37, 3.5, 27]}}, "undoped_seebeck_coefficient_microvolt_per_K": {"600 K": -77, "900 K": -90}, "undoped_seebeck_coefficient_with_scattering_by_density_of_states_microvolt_per_K": {"600 K": -158, "900 K": -189}, "undoped_seebeck_coefficient_by_axis_microvolt_per_K": {"a": {"600 K": -13, "900 K": -89}, "b": {"600 K": -44, "900 K": 18}, "c": {"600 K": -169, "900 K": -163}}, "undoped_conductivity_over_relaxation_time_1e18_per_ohm_m_s": {"600 K": 0.00017, "900 K": 0.0099}, "undoped_conductivity_over_relaxation_time_by_axis_1e18_per_ohm_m_s": {"a": {"600 K": 0.0002, "900 K": 0.012}, "b": {"600 K": 0.00012, "900 K": 0.0071}, "c": {"600 K": 0.00018, "900 K": 0.011}}, "undoped_carriers_of_each_sign_per_cm3": {"600 K": 1600000000000000.0, "900 K": 1.1e+17}, "fermi_level_below_the_valence_band_top_eV": {"300 K": [-0.07, 0.0, 0.1, 0.28], "600 K": [-0.2, -0.08, 0.06, 0.26], "900 K": [-0.38, -0.2, -0.01, 0.23]}, "conductivity_mass_in_electron_masses": {"300 K": [0.45, 0.46, 0.53, 1.0], "600 K": [0.57, 0.58, 0.65, 1.0], "900 K": [0.75, 0.75, 0.8, 1.1]}, "seebeck_mass_in_electron_masses": {"300 K": [0.69, 0.7, 0.76, 1.9], "600 K": [0.85, 0.86, 0.96, 1.8], "900 K": [1.1, 1.1, 1.2, 1.8]}, "highest_power_factor_over_relaxation_time_1e10_W_per_m_K2_s": {"300 K": 8.6, "600 K": 27, "900 K": 47}, "doping_at_that_power_factor_per_cm3": {"300 K": 1e+21, "600 K": 1e+21, "900 K": 1e+21}, "seebeck_coefficient_at_that_power_factor_microvolt_per_K": {"300 K": 55, "600 K": 100, "900 K": 136}, "with_a_coefficient_of_at_least_100_microvolt_per_K": {"highest_power_factor_over_relaxation_time_1e10_W_per_m_K2_s": {"300 K": 5.3}, "doping_at_that_power_factor_per_cm3": {"300 K": 5e+19}, "seebeck_coefficient_at_that_power_factor_microvolt_per_K": {"300 K": 136}}, "gap_of_these_bands_eV": 1.07}, "structure": {"cell": {"a": 5.32, "b": 6.436, "c": 4.072}, "sites": [["Os", "2a", 0, 0, 0], ["Te", "4g", 0.2224, 0.367, 0]], "relaxed_in": "r²SCAN", "starting_structure": "a calculated one from the Materials Cloud three-dimensional crystals database, as copied in the data set Massive Atomic Diversity"}, "ground_state": {"method": "r²SCAN", "program": "dft", "energy_above_hull_meV_per_atom": 0, "magnetic_order": "none"}, "notes_on_the_results": {"notes": ["The bands are r²SCAN's, corrected by a fit to HSE06's own levels at 56 k-points. Near the edges the fit misses a point that is left out of it by about 10 meV, on average.", "The bands have a gap of 1.07 eV, against a gap of 0.72 eV in r²SCAN with spin–orbit coupling.", "Within 0.3 eV of their top, the valence bands have maxima at a point near k = (0.36, 0, 0) (2 valleys). Here k is in the reciprocal axes of the conventional cell. Valleys with a barrier of under 15 meV between them count as one.", "The undoped crystal's own electrons and holes change the coefficient by 10 μV/K or more up to 10¹⁸ per cm³ at 900 K, and the second set's often at heavier doping and lower temperature too. Those values hang on the gap, and on giving electrons and holes the same relaxation time.", "The undoped values hang on the gap, and the coefficient above all on the assumption that electrons and holes have the same relaxation time. At 600 K they hold only for a perfect crystal, since a real one's defects can outnumber so few carriers. At 300 K the gap is too wide for the sums to give them.", "The highest power factor is sought among the dopings of 10¹⁷ to 10²¹ per cm³ that give the coefficient the carriers' own sign, and leave the Fermi level within 0.5 eV of the gap. At 300, 600 and 900 K it is still rising at one of those limits. At 300 K its coefficient is under 100 μV/K in size, so the carriers' own conduction of heat would leave a poor thermoelectric.", "The remaining notes are on the crystal's structure and ground state.", "Without spin–orbit coupling, a narrow gap in r²SCAN of a compound of Sb, Te, Hg or Tl can be too wide as well as too narrow."]}, "run_times": {"this_property": ["r²SCAN+SOC single point with band energies, 4 runs (6 atoms, 120 k-points): from 12 s (bands at 60 k-points) to 17 s (bands at 143 k-points) on 16 vCPUs (AMD EPYC), summing to 58 s.", "r²SCAN+SOC single point with band energies (6 atoms, 120 k-points, bands at 12 k-points): 17 s on 4 vCPUs (AMD EPYC).", "Gaussian-process model of a hybrid's correction to the bands, 4 runs: 1 to 2 s each on 4 vCPUs (AMD EPYC), summing to 6 s.", "HSE06+SOC single point with band energies, 3 runs (6 atoms, 36 k-points, light settings): from 45 s (bands at 13 k-points) to 60 s (bands at 18 k-points) on 16 vCPUs (AMD EPYC), summing to 2.6 min.", "BoltzTraP2, band interpolation and Boltzmann transport (6 atoms, 6 bands, 295 irreducible k-points): 5 s on 4 vCPUs (AMD EPYC).", "BoltzTraP2, band interpolation and search for valleys (6 atoms, 6 bands, 295 irreducible k-points): 3 s on 4 vCPUs (AMD EPYC).", "Together these used 60 vCPU-minutes."]}}